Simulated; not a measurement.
{"material": "amorphous SiO₂/largely crystalline HfO₂ with an oxide layer of 75% Nb and 25% Ca", "family": "dipole layers between amorphous silica and largely crystalline hafnia", "design": {"dopant": "Ca", "codopant": "Nb", "share": 75}, "added_cations_1e14_per_cm2": {"Ca": 1.81, "Nb": 5.44}, "method": "Learned potentials made this structure. NEP89 quenched the two films, and PET-MAD relaxed them, and then, with every mass set to 25 u, melted the middle of the stack at 5000 K, held it at 3200 K for 4.5 ps, cooled it to 1400 K in 9 ps and then to 100 K, and relaxed it. r²SCAN at 500 eV (PAW, Γ point, dipole correction) then relaxed it for up to 12 steps, towards 0.12 eV/Å. Atoms tagged 0 stayed where the potentials put them, and those tagged 2 moved as one body. The undoped stacks' and crystalline oxides' values were calculated beforehand in the DFT code, with the same PAW files. A threshold shift is the vacuum step of a blank, which is the same stack with a layer of HfO₂, less this stack's.", "check_against_measurements": "This method missed its check: for six elements, differences between mean shifts were 0.32 V off, where 0.25 was allowed and predicting no change gives 0.44. That supports a large change's direction, and not its size. The other quantities are unchecked. No measured shift was compared for Ca. No measured shift was compared for Nb.", "limits": "There is no silicon channel, gate metal or fixed charge, and the layer was put at the interface by hand. The potentials have no explicit long-range electrostatics. PET-MAD's energies favour large dipoles more than r²SCAN's do, so it probably exaggerates differences between layers. The slab's free faces can set its gap. The melt's height is fixed by an assumed volume for each oxide, which the added thickness mostly repeats.", "note": "This is one small glass. Its step scatters from glass to glass by 0.6 to 1.2 V, depending on the layer, so only the mean of many is a prediction. A state's shares are as the DFT code divides it among the atoms, and another division would give other shares.", "zero_of_the_shifts": "The blank only adds HfO₂ to HfO₂, which should shift nothing, yet its vacuum step lies 0.26 ± 0.05 V from that of the stack with no layer, for an unknown cause. So the zero of these shifts is unsure by about that much, and those from the blank were mostly more negative than the measured ones.", "threshold_shift_of_all_cells_V": {"mean": -0.289, "standard_error": 0.073, "cells": 126, "mean_from_the_stack_with_no_layer": -0.029}, "r2SCAN": {"vacuum_step_hafnia_less_silica_eV": -1.055, "slab_gap_eV": 3.049, "highest_filled_state_shares": {"O": 0.94, "Si": 0.0, "Hf": 0.06, "Nb": 0.01, "Ca": 0.0}, "lowest_empty_state_shares": {"O": 0.31, "Si": 0.0, "Hf": 0.04, "Nb": 0.64, "Ca": 0.0}, "threshold_shift_V": -0.567, "largest_force_left_eV_per_angstrom": 0.113, "dopants": {"Ca": {"effective_coordination_number": 6.43, "oxygen_bond_angstrom": 2.392, "share_of_its_oxygens_on_Si": 0.14, "share_of_its_oxygens_on_Hf": 0.57}, "Nb": {"effective_coordination_number": 4.9, "oxygen_bond_angstrom": 1.937, "share_of_its_oxygens_on_Si": 0.28, "share_of_its_oxygens_on_Hf": 0.55}}, "Si_O_Si_bridges": 43, "oxygens_on_one_Si": 10, "O_O_bonds": 0}, "structure_from_the_learned_potentials": {"cell_angstrom": [10.5, 10.5, 29.0], "elements": "O Si O Si O O O Si Si Si Si O O O O O O O Si O O O O O O O O Si Si O O O Si Si Si Si O O O O O Si O Si Si O O Si O O O Si Si Si O O Si O O O O O O O O O O Si Si O O Si O O O O Hf O Hf O Hf O O O O O O O Hf O O O O Hf O Hf Hf Hf Hf Hf O O O O O O O O Hf Hf O O O O O O O O Hf Hf O O Hf O Hf O O Hf O Hf O Hf O O Hf O Hf O Hf Hf O Hf O O O Nb O O Nb Nb O Ca Nb O O Nb O O O O O O O O O O Nb Ca O", "tags": "1110001101110111100011001101110100101100111100011110000000010000010000011221121111111212211212212211222212111121112221121222222221121121221211221111111111111111111111111", "positions_angstrom": [[9.66, 5.733, 12.33], [4.573, 4.817, 12.189], [6.766, 2.514, 9.655], [8.991, 2.382, 6.134], [5.299, 9.043, 7.033], [9.316, 6.219, 5.048], [3.064, 4.24, 11.882], [9.399, 10.19, 10.607], [4.609, 7.704, 7.616], [3.767, 10.121, 13.535], [6.924, 2.964, 11.185], [2.004, 10.058, 9.993], [9.418, 9.768, 7.396], [2.616, 2.043, 10.402], [6.91, 5.717, 9.513], [4.996, 6.202, 11.418], [4.371, 5.12, 9.244], [3.86, 3.095, 7.921], [1.38, 1.75, 6.493], [6.755, 5.609, 5.041], [4.875, 5.076, 13.737], [4.896, 7.63, 9.211], [10.026, 8.776, 5.047], [5.055, 3.831, 5.782], [8.333, 3.684, 11.435], [8.781, 0.838, 9.647], [8.08, 2.36, 7.488], [5.392, 6.203, 9.845], [9.639, 4.608, 11.169], [2.749, 0.189, 12.392], [10.437, 7.407, 7.246], [6.9, 1.605, 12.101], [5.292, 5.45, 5.714], [2.692, 6.386, 6.065], [2.608, 0.865, 9.229], [8.342, 5.941, 8.674], [2.211, 5.75, 16.588], [9.478, 5.321, 9.68], [0.071, 2.704, 6.406], [8.96, 0.892, 5.43], [1.922, 4.332, 9.465], [2.02, 3.51, 10.856], [3.014, 8.827, 14.174], [1.521, 10.023, 11.55], [9.948, 10.167, 5.897], [8.339, 5.241, 7.233], [8.464, 3.611, 5.215], [7.598, 1.476, 8.744], [0.094, 0.357, 11.478], [0.467, 3.66, 11.343], [9.856, 2.399, 15.678], [4.161, 2.634, 6.399], [5.199, 0.071, 7.548], [8.218, 5.172, 5.614], [0.951, 0.298, 5.895], [2.693, 2.35, 5.728], [10.4, 7.28, 5.615], [2.547, 5.174, 7.158], [3.906, 0.121, 8.526], [9.988, 8.935, 9.73], [8.208, 7.57, 8.515], [5.4, 6.366, 7.081], [3.919, 6.022, 5.031], [6.625, 0.3, 8.256], [1.715, 1.569, 8.056], [1.108, 8.695, 12.379], [4.995, 1.237, 6.422], [9.597, 8.398, 8.245], [3.162, 4.442, 8.486], [3.12, 7.67, 6.959], [1.366, 6.71, 5.213], [9.085, 6.329, 13.721], [10.211, 10.008, 15.299], [1.803, 9.657, 23.965], [1.804, 6.159, 23.969], [5.176, 7.755, 18.282], [6.591, 2.58, 18.675], [1.801, 2.657, 23.965], [9.3, 7.774, 19.852], [0.112, 6.123, 20.242], [3.766, 1.007, 19.892], [10.079, 0.491, 17.933], [2.847, 2.632, 20.42], [5.058, 4.298, 18.258], [2.681, 9.665, 20.026], [4.208, 4.41, 21.956], [7.588, 8.173, 18.804], [9.457, 4.415, 21.954], [2.954, 7.908, 23.541], [2.787, 6.133, 19.989], [10.304, 9.672, 20.198], [9.461, 7.907, 21.956], [7.653, 4.386, 18.205], [2.95, 0.908, 23.538], [6.728, 0.91, 22.152], [1.354, 6.094, 18.453], [0.368, 9.657, 22.436], [5.618, 6.159, 22.44], [3.869, 7.912, 19.842], [3.816, 4.283, 19.979], [9.454, 0.914, 21.953], [1.483, 4.41, 22.151], [9.494, 9.661, 23.904], [9.492, 2.662, 23.905], [8.099, 6.084, 20.011], [9.496, 6.159, 23.911], [10.405, 7.797, 18.177], [2.439, 0.964, 18.306], [1.372, 9.724, 18.375], [9.259, 4.37, 19.778], [6.732, 4.41, 22.15], [8.219, 9.679, 11.636], [10.493, 2.66, 20.239], [3.991, 0.76, 14.618], [4.204, 0.909, 21.955], [7.055, 6.159, 23.968], [4.245, 9.66, 23.913], [2.119, 9.862, 16.451], [8.907, 4.009, 16.423], [8.199, 0.91, 23.537], [1.053, 7.492, 15.472], [4.245, 6.157, 23.909], [8.204, 7.908, 23.54], [1.488, 7.908, 22.149], [2.95, 4.407, 23.539], [7.052, 2.661, 23.966], [6.735, 7.908, 22.151], [5.614, 2.66, 22.439], [7.054, 9.658, 23.966], [9.302, 1.061, 19.838], [5.045, 1.228, 18.171], [5.616, 9.658, 22.44], [7.391, 0.521, 19.169], [5.352, 6.127, 20.294], [0.365, 2.66, 22.436], [7.715, 9.856, 16.853], [8.202, 4.41, 23.539], [1.479, 0.908, 22.149], [3.618, 0.785, 16.576], [0.367, 6.16, 22.44], [8.052, 2.731, 20.052], [6.588, 6.236, 18.626], [4.21, 7.915, 21.958], [4.242, 2.659, 23.908], [2.424, 7.904, 18.285], [0.927, 8.815, 14.37], [7.423, 6.418, 13.7], [7.183, 6.475, 16.552], [6.276, 9.652, 18.199], [7.053, 10.478, 12.907], [7.077, 3.972, 15.343], [3.458, 7.838, 16.23], [6.315, 5.56, 15.013], [9.419, 5.43, 15.057], [5.607, 3.712, 11.63], [9.057, 0.773, 16.25], [4.958, 9.713, 16.799], [4.729, 5.852, 16.125], [2.448, 4.235, 18.44], [10.177, 4.747, 17.944], [7.84, 0.392, 14.448], [9.555, 7.855, 13.979], [5.368, 2.671, 20.331], [5.294, 9.758, 12.975], [7.858, 2.109, 17.077], [5.289, 9.646, 20.087], [3.544, 4.47, 16.868], [9.002, 7.891, 16.315], [3.435, 2.825, 16.113]]}, "structure_after_r2SCAN": {"cell_angstrom": [10.5, 10.5, 29.0], "elements": "O Si O Si O O O Si Si Si Si O O O O O O O Si O O O O O O O O Si Si O O O Si Si Si Si O O O O O Si O Si Si O O Si O O O Si Si Si O O Si O O O O O O O O O O Si Si O O Si O O O O Hf O Hf O Hf O O O O O O O Hf O O O O Hf O Hf Hf Hf Hf Hf O O O O O O O O Hf Hf O O O O O O O O Hf Hf O O Hf O Hf O O Hf O Hf O Hf O O Hf O Hf O Hf Hf O Hf O O O Nb O O Nb Nb O Ca Nb O O Nb O O O O O O O O O O Nb Ca O", "tags": "1110001101110111100011001101110100101100111100011110000000010000010000011221121111111212211212212211222212111121112221121222222221121121221211221111111111111111111111111", "positions_angstrom": [[9.724, 5.564, 12.314], [4.55, 4.811, 12.178], [6.716, 2.473, 9.671], [8.991, 2.382, 6.134], [5.299, 9.043, 7.033], [9.316, 6.219, 5.048], [3.06, 4.209, 11.843], [9.435, 10.207, 10.582], [4.609, 7.704, 7.616], [3.882, 9.825, 13.384], [6.905, 2.905, 11.208], [1.999, 10.019, 9.986], [9.418, 9.768, 7.396], [2.641, 1.998, 10.401], [6.907, 5.72, 9.504], [4.995, 6.186, 11.412], [4.365, 5.128, 9.239], [3.86, 3.095, 7.921], [1.38, 1.75, 6.493], [6.755, 5.609, 5.041], [4.744, 5.084, 13.746], [4.897, 7.632, 9.209], [10.026, 8.776, 5.047], [5.055, 3.831, 5.782], [8.339, 3.589, 11.388], [8.798, 0.858, 9.636], [8.08, 2.36, 7.488], [5.392, 6.203, 9.842], [9.649, 4.499, 11.117], [2.815, 0.055, 12.377], [10.437, 7.407, 7.246], [6.887, 1.557, 12.14], [5.292, 5.45, 5.714], [2.692, 6.386, 6.065], [2.599, 0.833, 9.227], [8.342, 5.941, 8.674], [2.147, 5.189, 16.485], [9.469, 5.281, 9.664], [0.071, 2.704, 6.406], [8.96, 0.892, 5.43], [1.921, 4.294, 9.45], [2.025, 3.458, 10.829], [3.161, 8.511, 13.978], [1.531, 9.982, 11.559], [9.948, 10.167, 5.897], [8.339, 5.241, 7.233], [8.464, 3.611, 5.215], [7.592, 1.48, 8.747], [0.131, 0.358, 11.46], [0.462, 3.533, 11.272], [9.836, 1.932, 15.594], [4.161, 2.634, 6.399], [5.199, 0.071, 7.548], [8.218, 5.172, 5.614], [0.951, 0.298, 5.895], [2.693, 2.35, 5.728], [10.4, 7.28, 5.615], [2.547, 5.174, 7.158], [3.906, 0.121, 8.526], [10.015, 8.943, 9.712], [8.208, 7.57, 8.515], [5.4, 6.366, 7.081], [3.919, 6.022, 5.031], [6.625, 0.3, 8.256], [1.715, 1.569, 8.056], [1.046, 8.68, 12.394], [4.995, 1.237, 6.422], [9.597, 8.398, 8.245], [3.162, 4.442, 8.486], [3.12, 7.67, 6.959], [1.366, 6.71, 5.213], [9.108, 5.976, 13.751], [10.135, 9.488, 15.399], [1.695, 9.07, 23.857], [1.696, 5.572, 23.861], [5.143, 7.26, 18.207], [6.484, 2.03, 18.576], [1.694, 2.07, 23.857], [9.256, 7.221, 19.751], [0.043, 5.568, 20.134], [3.701, 0.375, 19.78], [9.991, -0.033, 17.881], [2.726, 1.987, 20.271], [4.855, 3.476, 18.162], [2.551, 9.063, 19.952], [4.1, 3.823, 21.848], [7.558, 7.672, 18.72], [9.35, 3.828, 21.846], [2.846, 7.321, 23.433], [2.712, 5.574, 19.848], [10.252, 9.1, 20.082], [9.354, 7.32, 21.848], [7.501, 3.901, 18.115], [2.842, 0.321, 23.43], [6.621, 0.323, 22.044], [1.288, 5.538, 18.33], [0.26, 9.07, 22.328], [5.511, 5.572, 22.332], [3.784, 7.347, 19.724], [3.675, 3.645, 19.868], [9.347, 0.327, 21.845], [1.375, 3.823, 22.043], [9.386, 9.074, 23.796], [9.384, 2.075, 23.797], [8.034, 5.563, 19.943], [9.388, 5.572, 23.803], [10.356, 7.261, 18.044], [2.418, 0.272, 18.139], [1.269, 9.128, 18.299], [9.15, 3.821, 19.688], [6.625, 3.824, 22.042], [8.256, 9.649, 11.579], [10.378, 2.109, 20.134], [4.262, 0.358, 14.534], [4.096, 0.322, 21.847], [6.947, 5.572, 23.86], [4.137, 9.073, 23.805], [2.016, 9.293, 16.151], [8.835, 3.524, 16.337], [8.092, 0.323, 23.429], [1.388, 6.864, 14.95], [4.137, 5.57, 23.801], [8.096, 7.321, 23.431], [1.38, 7.322, 22.041], [2.843, 3.82, 23.431], [6.944, 2.074, 23.858], [6.627, 7.321, 22.043], [5.507, 2.073, 22.331], [6.946, 9.071, 23.858], [9.184, 0.52, 19.742], [5.014, 0.567, 18.028], [5.508, 9.071, 22.332], [7.289, -0.006, 19.089], [5.266, 5.539, 20.151], [0.257, 2.073, 22.328], [7.57, 9.395, 16.759], [8.094, 3.823, 23.431], [1.371, 0.322, 22.041], [3.586, 0.173, 16.407], [0.259, 5.573, 22.332], [7.938, 2.205, 19.952], [6.551, 5.762, 18.564], [4.102, 7.328, 21.85], [4.134, 2.072, 23.8], [2.386, 7.373, 18.106], [1.052, 8.443, 14.368], [7.446, 6.011, 13.695], [7.139, 6.056, 16.486], [6.185, 9.134, 18.057], [7.03, 10.358, 12.815], [7.021, 3.528, 15.21], [3.476, 7.208, 16.021], [6.295, 5.153, 14.988], [9.403, 4.952, 15.005], [5.636, 3.714, 11.693], [9.026, 0.328, 16.148], [4.862, 9.088, 16.631], [4.753, 5.198, 16.25], [2.29, 3.661, 18.341], [10.067, 4.223, 17.861], [7.804, 0.08, 14.414], [9.581, 7.474, 14.1], [5.252, 2.039, 20.238], [5.348, 9.506, 12.662], [7.833, 1.654, 17.027], [5.172, 9.094, 20.014], [3.424, 3.843, 16.776], [8.859, 7.54, 16.282], [3.247, 2.21, 16.013]]}, "run_times": ["melt and quench of 2 cells with the learned potential PET-MAD, 64 runs (169 atoms): 3,051 to 6,367 s each on 4 vCPUs (AMD EPYC).", "r²SCAN relaxation, 128 runs (169 atoms): 98 to 828 s each on 16 vCPUs (AMD EPYC, Intel Xeon).", "HSE06 single point, 3 runs (169 atoms): 492 to 898 s each on 16 vCPUs (AMD EPYC, Intel Xeon)."]}